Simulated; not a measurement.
{"series": "A film of tetragonal (P4mm) PbTiO₃ (001), 17 cation planes thick, ending in PbO, at the polar bulk's lattice, between Pt(001) electrodes", "what_changes": "the interlayer, one plane thick, at the top face", "about": "These values are gathered from the members' own records, and the series may have further members that aren't given here. A pair of members is compared in the methods that have both. The methods disagree on it if two put it in opposite orders, each by more than any stated margin, and it's otherwise too close to tell if one is within that margin. Signs are counted likewise. A percentage is null where the mean size is within the margin. Agreement between methods doesn't show that they're right.", "quantities": [{"quantity": "the electron barrier at the top electrode, with the polarisation pointing towards it, with HSE06's band edges, in eV", "methods_and_checks": ["Each is a shorted, periodic stack at 0 K, relaxed in r²SCAN+rVV10 in VASP from one domain, with interfaces that the learned potential PET-MAD proposed. The other methods are single points on that structure. The electrodes are strained onto the film, by amounts and in cells that can differ between members. An alloy is one ordered arrangement. A stack with an electrode of pure Fe, Co or Ni has collinear spin, and any other has no spin, even if it's magnetic. A barrier is the distance from the Fermi level to the film's band edge, extrapolated to its outermost cations along the straight line of the electrostatic potential at its middle's atoms, whose slope is the field. In a polar (001) fluorite that line is fitted with a tail from each face, which falls to 31% a plane, so its field is the one that the middle would have without the faces' distortions. The values with HSE06's edges are r²SCAN+rVV10's, moved by HSE06's shift of the edge in the film's bulk, so for one bulk their changes are r²SCAN+rVV10's own. These ideal interfaces miss our marks against measured ones, which are rough, oxidised and full of defects. Our 52 barriers with HSE06's edges are a mean of 0.6 eV (28%) off, counting three that we couldn't calculate as wholly wrong, and their changes between electrodes 0.47 eV (94%), with 71% of signs right. In GaN the Fermi level always came out too near the valence band, by up to 1.2 eV. In our own tests, HSE06 in the whole stack differed from its edges alone by a mean of 0.15 eV, and by up to 0.7 (25%). An electrode twice as thick moved two stacks' barriers by up to 0.07 eV (3%), and Quantum ESPRESSO matched VASP's PBEsol barriers to a mean of 0.01 eV (under 1%). Faces of nearly the same energy can have very different barriers, and the search can miss a lower one. Between HfO₂, Hf₀.₅Zr₀.₅O₂ and ZrO₂ on one electrode, beyond the usual shift between those films, 30% of the barriers differed by over 0.25 eV (14% of their mean), and the worst by 2.5 eV, which can reverse the change on switching. So such a difference may come from the face that was found, and not from the film or electrode."]}, {"quantity": "the electron barrier at the top electrode, with the polarisation pointing towards it, in eV", "methods_and_checks": ["Each is a shorted, periodic stack at 0 K, relaxed in r²SCAN+rVV10 in VASP from one domain, with interfaces that the learned potential PET-MAD proposed. The other methods are single points on that structure. The electrodes are strained onto the film, by amounts and in cells that can differ between members. An alloy is one ordered arrangement. A stack with an electrode of pure Fe, Co or Ni has collinear spin, and any other has no spin, even if it's magnetic. A barrier is the distance from the Fermi level to the film's band edge, extrapolated to its outermost cations along the straight line of the electrostatic potential at its middle's atoms, whose slope is the field. In a polar (001) fluorite that line is fitted with a tail from each face, which falls to 31% a plane, so its field is the one that the middle would have without the faces' distortions. These ideal interfaces miss our marks against measured ones, which are rough, oxidised and full of defects. Our 52 barriers with HSE06's edges are a mean of 0.6 eV (28%) off, counting three that we couldn't calculate as wholly wrong, and their changes between electrodes 0.47 eV (94%), with 71% of signs right. In GaN the Fermi level always came out too near the valence band, by up to 1.2 eV. In our own tests, HSE06 in the whole stack differed from its edges alone by a mean of 0.15 eV, and by up to 0.7 (25%). An electrode twice as thick moved two stacks' barriers by up to 0.07 eV (3%), and Quantum ESPRESSO matched VASP's PBEsol barriers to a mean of 0.01 eV (under 1%). Faces of nearly the same energy can have very different barriers, and the search can miss a lower one. Between HfO₂, Hf₀.₅Zr₀.₅O₂ and ZrO₂ on one electrode, beyond the usual shift between those films, 30% of the barriers differed by over 0.25 eV (14% of their mean), and the worst by 2.5 eV, which can reverse the change on switching. So such a difference may come from the face that was found, and not from the film or electrode."], "members": [{"member": "Ba in place of all the outermost cations", "note": "It has doubts on the k-mesh. ", "r²SCAN+rVV10": -0.07, "PBEsol": -0.14, "LDA": -0.2, "RPBE": -0.13, "TASK": 0.0}, {"member": "Ca in place of all the outermost cations", "note": "It has doubts on the k-mesh. ", "PBEsol": -0.36, "RPBE": -0.35, "TASK": -0.36}, {"member": "La in place of all the outermost cations", "note": "It has doubts on the k-mesh and carriers that may spill into the film in r²SCAN+rVV10. ", "PBEsol": -0.41, "LDA": -0.41}, {"member": "Sr in place of all the outermost cations", "note": "It has doubts on the k-mesh. ", "r²SCAN+rVV10": -0.3, "PBEsol": -0.3, "LDA": -0.32, "RPBE": -0.3, "TASK": -0.29}, {"member": "no change", "r²SCAN+rVV10": 0.91, "PBEsol": 0.72, "LDA": 0.65, "RPBE": 0.74, "TASK": 1.09}]}, {"quantity": "the electron barrier at the top electrode, with the polarisation pointing away from it, with HSE06's band edges, in eV", "methods_and_checks": ["Each is a shorted, periodic stack at 0 K, relaxed in r²SCAN+rVV10 in VASP from one domain, with interfaces that the learned potential PET-MAD proposed. The other methods are single points on that structure. The electrodes are strained onto the film, by amounts and in cells that can differ between members. An alloy is one ordered arrangement. A stack with an electrode of pure Fe, Co or Ni has collinear spin, and any other has no spin, even if it's magnetic. A barrier is the distance from the Fermi level to the film's band edge, extrapolated to its outermost cations along the straight line of the electrostatic potential at its middle's atoms, whose slope is the field. In a polar (001) fluorite that line is fitted with a tail from each face, which falls to 31% a plane, so its field is the one that the middle would have without the faces' distortions. The values with HSE06's edges are r²SCAN+rVV10's, moved by HSE06's shift of the edge in the film's bulk, so for one bulk their changes are r²SCAN+rVV10's own. These ideal interfaces miss our marks against measured ones, which are rough, oxidised and full of defects. Our 52 barriers with HSE06's edges are a mean of 0.6 eV (28%) off, counting three that we couldn't calculate as wholly wrong, and their changes between electrodes 0.47 eV (94%), with 71% of signs right. In GaN the Fermi level always came out too near the valence band, by up to 1.2 eV. In our own tests, HSE06 in the whole stack differed from its edges alone by a mean of 0.15 eV, and by up to 0.7 (25%). An electrode twice as thick moved two stacks' barriers by up to 0.07 eV (3%), and Quantum ESPRESSO matched VASP's PBEsol barriers to a mean of 0.01 eV (under 1%). Faces of nearly the same energy can have very different barriers, and the search can miss a lower one. Between HfO₂, Hf₀.₅Zr₀.₅O₂ and ZrO₂ on one electrode, beyond the usual shift between those films, 30% of the barriers differed by over 0.25 eV (14% of their mean), and the worst by 2.5 eV, which can reverse the change on switching. So such a difference may come from the face that was found, and not from the film or electrode."], "members": [{"member": "Ba in place of all the outermost cations", "note": "It has doubts on the k-mesh. ", "HSE06's edges on r²SCAN+rVV10's line-up": 2.08}, {"member": "Ca in place of all the outermost cations", "note": "It has doubts on the k-mesh. ", "HSE06's edges on r²SCAN+rVV10's line-up": 2.11}, {"member": "La in place of all the outermost cations", "note": "It has doubts on the k-mesh and carriers that may spill into the film in r²SCAN+rVV10. ", "HSE06's edges on r²SCAN+rVV10's line-up": 2.32}, {"member": "Sr in place of all the outermost cations", "note": "It has doubts on the k-mesh. ", "HSE06's edges on r²SCAN+rVV10's line-up": 2.16}, {"member": "no change", "HSE06's edges on r²SCAN+rVV10's line-up": 1.83}]}, {"quantity": "the electron barrier at the top electrode, with the polarisation pointing away from it, in eV", "methods_and_checks": ["Each is a shorted, periodic stack at 0 K, relaxed in r²SCAN+rVV10 in VASP from one domain, with interfaces that the learned potential PET-MAD proposed. The other methods are single points on that structure. The electrodes are strained onto the film, by amounts and in cells that can differ between members. An alloy is one ordered arrangement. A stack with an electrode of pure Fe, Co or Ni has collinear spin, and any other has no spin, even if it's magnetic. A barrier is the distance from the Fermi level to the film's band edge, extrapolated to its outermost cations along the straight line of the electrostatic potential at its middle's atoms, whose slope is the field. In a polar (001) fluorite that line is fitted with a tail from each face, which falls to 31% a plane, so its field is the one that the middle would have without the faces' distortions. These ideal interfaces miss our marks against measured ones, which are rough, oxidised and full of defects. Our 52 barriers with HSE06's edges are a mean of 0.6 eV (28%) off, counting three that we couldn't calculate as wholly wrong, and their changes between electrodes 0.47 eV (94%), with 71% of signs right. In GaN the Fermi level always came out too near the valence band, by up to 1.2 eV. In our own tests, HSE06 in the whole stack differed from its edges alone by a mean of 0.15 eV, and by up to 0.7 (25%). An electrode twice as thick moved two stacks' barriers by up to 0.07 eV (3%), and Quantum ESPRESSO matched VASP's PBEsol barriers to a mean of 0.01 eV (under 1%). Faces of nearly the same energy can have very different barriers, and the search can miss a lower one. Between HfO₂, Hf₀.₅Zr₀.₅O₂ and ZrO₂ on one electrode, beyond the usual shift between those films, 30% of the barriers differed by over 0.25 eV (14% of their mean), and the worst by 2.5 eV, which can reverse the change on switching. So such a difference may come from the face that was found, and not from the film or electrode."], "members": [{"member": "Ba in place of all the outermost cations", "note": "It has doubts on the k-mesh. ", "r²SCAN+rVV10": 1.56, "PBEsol": 1.27, "LDA": 1.21, "RPBE": 1.34}, {"member": "Ca in place of all the outermost cations", "note": "It has doubts on the k-mesh. ", "PBEsol": 1.26, "LDA": 1.2, "RPBE": 1.32, "TASK": 1.91}, {"member": "La in place of all the outermost cations", "note": "It has doubts on the k-mesh and carriers that may spill into the film in r²SCAN+rVV10. ", "r²SCAN+rVV10": 1.8, "PBEsol": 1.52, "LDA": 1.45, "RPBE": 1.58, "TASK": 2.12}, {"member": "Sr in place of all the outermost cations", "note": "It has doubts on the k-mesh. ", "r²SCAN+rVV10": 1.64, "PBEsol": 1.33, "LDA": 1.27, "RPBE": 1.39, "TASK": 1.95}, {"member": "no change", "r²SCAN+rVV10": 1.31, "PBEsol": 1.09, "LDA": 1.05, "RPBE": 1.14, "TASK": 1.6}]}, {"quantity": "the upward polarisation in the film's middle, as a share of the bulk's at the same strain, after relaxing from the upward state", "methods_and_checks": ["Each is a shorted, periodic stack at 0 K, relaxed in r²SCAN+rVV10 in VASP from one domain, with interfaces that the learned potential PET-MAD proposed. The other methods are single points on that structure. The electrodes are strained onto the film, by amounts and in cells that can differ between members. An alloy is one ordered arrangement. A stack with an electrode of pure Fe, Co or Ni has collinear spin, and any other has no spin, even if it's magnetic. The barriers' changes on switching also miss our mark. Eight are a mean of 0.7 eV (130%) from measured ones, which is worse than guessing no change. SrRuO₃'s screening length on BaTiO₃ is 2.1 and 3.4 times two measured ones. An electrode twice as thick moved two stacks' changes by 0.05 eV (14 and 10%). Faces of nearly the same energy can have very different barriers, and the search can miss a lower one. Between HfO₂, Hf₀.₅Zr₀.₅O₂ and ZrO₂ on one electrode, beyond the usual shift between those films, 30% of the barriers differed by over 0.25 eV (14% of their mean), and the worst by 2.5 eV, which can reverse the change on switching. So such a difference may come from the face that was found, and not from the film or electrode."], "members": [{"member": "Ba in place of all the outermost cations", "note": "It has doubts on the k-mesh. ", "r²SCAN+rVV10": 0.78}, {"member": "Ca in place of all the outermost cations", "note": "It has doubts on the k-mesh. ", "r²SCAN+rVV10": 0.63}, {"member": "La in place of all the outermost cations", "note": "It has doubts on the k-mesh and carriers that may spill into the film in r²SCAN+rVV10. ", "r²SCAN+rVV10": 0.64}, {"member": "Sr in place of all the outermost cations", "note": "It has doubts on the k-mesh. ", "r²SCAN+rVV10": 0.72}, {"member": "no change", "r²SCAN+rVV10": 0.97}]}, {"quantity": "the downward polarisation in the film's middle, as a share of the bulk's at the same strain, after relaxing from the downward state", "methods_and_checks": ["Each is a shorted, periodic stack at 0 K, relaxed in r²SCAN+rVV10 in VASP from one domain, with interfaces that the learned potential PET-MAD proposed. The other methods are single points on that structure. The electrodes are strained onto the film, by amounts and in cells that can differ between members. An alloy is one ordered arrangement. A stack with an electrode of pure Fe, Co or Ni has collinear spin, and any other has no spin, even if it's magnetic. The barriers' changes on switching also miss our mark. Eight are a mean of 0.7 eV (130%) from measured ones, which is worse than guessing no change. SrRuO₃'s screening length on BaTiO₃ is 2.1 and 3.4 times two measured ones. An electrode twice as thick moved two stacks' changes by 0.05 eV (14 and 10%). Faces of nearly the same energy can have very different barriers, and the search can miss a lower one. Between HfO₂, Hf₀.₅Zr₀.₅O₂ and ZrO₂ on one electrode, beyond the usual shift between those films, 30% of the barriers differed by over 0.25 eV (14% of their mean), and the worst by 2.5 eV, which can reverse the change on switching. So such a difference may come from the face that was found, and not from the film or electrode."], "members": [{"member": "Ba in place of all the outermost cations", "note": "It has doubts on the k-mesh. ", "r²SCAN+rVV10": 0.93}, {"member": "Ca in place of all the outermost cations", "note": "It has doubts on the k-mesh. ", "r²SCAN+rVV10": 0.91}, {"member": "La in place of all the outermost cations", "note": "It has doubts on the k-mesh and carriers that may spill into the film in r²SCAN+rVV10. ", "r²SCAN+rVV10": 0.9}, {"member": "Sr in place of all the outermost cations", "note": "It has doubts on the k-mesh. ", "r²SCAN+rVV10": 0.91}]}, {"quantity": "the top electrode's electron barrier with the polarisation pointing away from it, less that with it pointing towards it, in eV", "methods_and_checks": ["Each is a shorted, periodic stack at 0 K, relaxed in r²SCAN+rVV10 in VASP from one domain, with interfaces that the learned potential PET-MAD proposed. The other methods are single points on that structure. The electrodes are strained onto the film, by amounts and in cells that can differ between members. An alloy is one ordered arrangement. A stack with an electrode of pure Fe, Co or Ni has collinear spin, and any other has no spin, even if it's magnetic. A barrier is the distance from the Fermi level to the film's band edge, extrapolated to its outermost cations along the straight line of the electrostatic potential at its middle's atoms, whose slope is the field. In a polar (001) fluorite that line is fitted with a tail from each face, which falls to 31% a plane, so its field is the one that the middle would have without the faces' distortions. A cubic electrode on a perovskite starts from one registry in both polarities, and otherwise each polarity has its own lowest interfaces. A change in their bonding can outweigh the imperfect screening, and reverse the sign. The barriers' changes on switching also miss our mark. Eight are a mean of 0.7 eV (130%) from measured ones, which is worse than guessing no change. SrRuO₃'s screening length on BaTiO₃ is 2.1 and 3.4 times two measured ones. An electrode twice as thick moved two stacks' changes by 0.05 eV (14 and 10%). Faces of nearly the same energy can have very different barriers, and the search can miss a lower one. Between HfO₂, Hf₀.₅Zr₀.₅O₂ and ZrO₂ on one electrode, beyond the usual shift between those films, 30% of the barriers differed by over 0.25 eV (14% of their mean), and the worst by 2.5 eV, which can reverse the change on switching. So such a difference may come from the face that was found, and not from the film or electrode."], "members": [{"member": "Ba in place of all the outermost cations", "note": "It has doubts on the k-mesh. "}, {"member": "Ca in place of all the outermost cations", "note": "It has doubts on the k-mesh. "}, {"member": "La in place of all the outermost cations", "note": "It has doubts on the k-mesh and carriers that may spill into the film in r²SCAN+rVV10. "}, {"member": "Sr in place of all the outermost cations", "note": "It has doubts on the k-mesh. "}, {"member": "no change", "LDA": 0.39, "TASK": 0.51}]}, {"quantity": "the top electrode's effective screening length, in Å", "methods_and_checks": ["Each is a shorted, periodic stack at 0 K, relaxed in r²SCAN+rVV10 in VASP from one domain, with interfaces that the learned potential PET-MAD proposed. The other methods are single points on that structure. The electrodes are strained onto the film, by amounts and in cells that can differ between members. An alloy is one ordered arrangement. A stack with an electrode of pure Fe, Co or Ni has collinear spin, and any other has no spin, even if it's magnetic. A barrier is the distance from the Fermi level to the film's band edge, extrapolated to its outermost cations along the straight line of the electrostatic potential at its middle's atoms, whose slope is the field. In a polar (001) fluorite that line is fitted with a tail from each face, which falls to 31% a plane, so its field is the one that the middle would have without the faces' distortions. The effective screening length is ε₀ times the barrier's change on switching, over the displacement field's. A cubic electrode on a perovskite starts from one registry in both polarities, and otherwise each polarity has its own lowest interfaces. A change in their bonding can outweigh the imperfect screening, and reverse the sign. The barriers' changes on switching also miss our mark. Eight are a mean of 0.7 eV (130%) from measured ones, which is worse than guessing no change. SrRuO₃'s screening length on BaTiO₃ is 2.1 and 3.4 times two measured ones. An electrode twice as thick moved two stacks' changes by 0.05 eV (14 and 10%). Faces of nearly the same energy can have very different barriers, and the search can miss a lower one. Between HfO₂, Hf₀.₅Zr₀.₅O₂ and ZrO₂ on one electrode, beyond the usual shift between those films, 30% of the barriers differed by over 0.25 eV (14% of their mean), and the worst by 2.5 eV, which can reverse the change on switching. So such a difference may come from the face that was found, and not from the film or electrode."], "members": [{"member": "Ba in place of all the outermost cations", "note": "It has doubts on the k-mesh. "}, {"member": "Ca in place of all the outermost cations", "note": "It has doubts on the k-mesh. "}, {"member": "La in place of all the outermost cations", "note": "It has doubts on the k-mesh and carriers that may spill into the film in r²SCAN+rVV10. "}, {"member": "Sr in place of all the outermost cations", "note": "It has doubts on the k-mesh. "}, {"member": "no change", "r²SCAN+rVV10": 0.02}]}, {"quantity": "the built-in voltage, as the top's electron barrier less the bottom's at no displacement field, in V", "methods_and_checks": ["Each is a shorted, periodic stack at 0 K, relaxed in r²SCAN+rVV10 in VASP from one domain, with interfaces that the learned potential PET-MAD proposed. The other methods are single points on that structure. The electrodes are strained onto the film, by amounts and in cells that can differ between members. An alloy is one ordered arrangement. A stack with an electrode of pure Fe, Co or Ni has collinear spin, and any other has no spin, even if it's magnetic. A barrier is the distance from the Fermi level to the film's band edge, extrapolated to its outermost cations along the straight line of the electrostatic potential at its middle's atoms, whose slope is the field. In a polar (001) fluorite that line is fitted with a tail from each face, which falls to 31% a plane, so its field is the one that the middle would have without the faces' distortions. The four built-in voltages that we checked against measurements were a mean of 1.3 V (about 190%) off, and two had the wrong sign. Faces of nearly the same energy can have very different barriers, and the search can miss a lower one. Between HfO₂, Hf₀.₅Zr₀.₅O₂ and ZrO₂ on one electrode, beyond the usual shift between those films, 30% of the barriers differed by over 0.25 eV (14% of their mean), and the worst by 2.5 eV, which can reverse the change on switching. So such a difference may come from the face that was found, and not from the film or electrode."], "members": [{"member": "Ba in place of all the outermost cations", "note": "It has doubts on the k-mesh. "}, {"member": "Ca in place of all the outermost cations", "note": "It has doubts on the k-mesh. "}, {"member": "La in place of all the outermost cations", "note": "It has doubts on the k-mesh and carriers that may spill into the film in r²SCAN+rVV10. "}, {"member": "Sr in place of all the outermost cations", "note": "It has doubts on the k-mesh. "}]}, {"quantity": "the energy polarised upwards less downwards, in J/m²", "methods_and_checks": ["Each is a shorted, periodic stack at 0 K, relaxed in r²SCAN+rVV10 in VASP from one domain, with interfaces that the learned potential PET-MAD proposed. The other methods are single points on that structure. The electrodes are strained onto the film, by amounts and in cells that can differ between members. An alloy is one ordered arrangement. A stack with an electrode of pure Fe, Co or Ni has collinear spin, and any other has no spin, even if it's magnetic. These energies have no measured values to be checked against. Faces of nearly the same energy can have very different barriers, and the search can miss a lower one. Between HfO₂, Hf₀.₅Zr₀.₅O₂ and ZrO₂ on one electrode, beyond the usual shift between those films, 30% of the barriers differed by over 0.25 eV (14% of their mean), and the worst by 2.5 eV, which can reverse the change on switching. So such a difference may come from the face that was found, and not from the film or electrode."], "members": [{"member": "Ba in place of all the outermost cations", "note": "It has doubts on the k-mesh. ", "r²SCAN+rVV10": 0.04, "PBEsol": 0.05, "LDA": -0.19, "RPBE": 0.73}, {"member": "Ca in place of all the outermost cations", "note": "It has doubts on the k-mesh. ", "r²SCAN+rVV10": 0.85, "PBEsol": 0.79}, {"member": "La in place of all the outermost cations", "note": "It has doubts on the k-mesh and carriers that may spill into the film in r²SCAN+rVV10. ", "r²SCAN+rVV10": 0.79, "PBEsol": 0.72, "LDA": 0.43, "RPBE": 1.58}, {"member": "Sr in place of all the outermost cations", "note": "It has doubts on the k-mesh. ", "PBEsol": 0.36, "LDA": 0.16, "RPBE": 1.0}]}]}